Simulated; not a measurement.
{"material": "amorphous Ti₀.₅Zr₀.₅O₁.₇₁N₀.₁₉ on 4H-SiC", "family": "amorphous insulators on GaN and silicon carbide", "design": {"channel": "4H-SiC", "host": "Zr", "guest": "Ti", "share": 0.5, "nitrogen": 0.1}, "what": "one cell of amorphous Ti₀.₅Zr₀.₅O₁.₇₁N₀.₁₉", "formula": "Ti17Zr17N6O59", "method": "Quenched from the melt with the learned potential PET-MAD, which also gave the vibrations, and relaxed with its cell in r²SCAN (our DFT code). The gap with vibrations is from one snapshot, so its difference from the gap at rest is noisy. A gap is at Γ. It passes over one filled level for every 20 anions, and up to as many empty ones that are spread over fewer than ten atoms. The optical permittivity is from r²SCAN in VASP.", "check_against_measurements": {"summary": "Barriers for holes were compared with 18 photoemission values from three groups, mostly of simple oxides on GaN. A change of insulator within one group's values was 0.63 eV off, against 1.03 eV for predicting no change, but among the metal oxides alone it was hardly better than predicting no change. Barriers for electrons failed the same check (1.6 eV off, no better than no change), and oxynitrides, the interface's own dipole and the other properties are unchecked.", "properties": {"barrier for holes": {"bar": "missed, with an error in a change of 0.63 eV, where 0.5 was allowed and predicting no change gives 1.03", "least_change_taken_as_resolved": "0.65 eV"}}, "failed": {"barrier for electrons": "an error in a change of 1.63 eV, against a bar of 0.50 and 1.60 for predicting no change"}}, "known_limit": "Against 12 measured cases on GaN and SiC, ten of this method's conduction edges were within about 0.8 eV, as often high as low. MgO's was about 3 eV too low, and that of an oxide of Al and Ti 1.5 eV too high. So a change in the barrier for electrons between insulators was no better than predicting none.", "caveats": ["By our own rule, a cell is partly crystallised if its cations' strongest Bragg peak is over half a perfect crystal's. Glassy ones have 0.15 to 0.4 of it, and some lie between.", "The hybrid's gaps of these glasses can miss those of real films by about 2 eV either way. Silica's is 9.9 eV against a measured 8.9 (Afanas'ev and Stesmans, 2000), and MgO's barriers on GaN are 2.3 eV for holes and 0.1 for electrons, against a measured 1.2 and 2.8 (Supardan and colleagues, 2019)."], "quench_ps": 14.1, "partly_crystallised": false, "density_g_cm3": 4.512, "optical_permittivity_zz": 5.141, "gap_ev": {"r2scan": 3.214, "hse06": 4.246, "dielectric_dependent_pbe0": 4.509, "dielectric_dependent_pbe0_with_vibrations": 4.349}, "cations": {"Ti": {"anions_around": 5.412, "median_bond_angstrom": 1.936}, "Zr": {"anions_around": 6.353, "median_bond_angstrom": 2.123}}, "largest_force_left_ev_angstrom": 0.034, "structure_from_learned_potential": {"lattice_angstrom": [[10.773, 0.0, 0.0], [0.0, 10.773, 0.0], [0.0, 0.0, 10.773]], "sites_fractional": [["O", 0.119, 0.5235, 0.9999], ["Ti", 0.3997, 0.0407, 0.7144], ["Ti", 0.3143, 0.998, 0.0008], ["O", 0.7165, 0.1001, 0.8731], ["O", 0.0858, 0.2158, 0.6939], ["O", 0.0019, 0.1641, 0.95], ["O", 0.7535, 0.6288, 0.9974], ["Ti", 0.4988, 0.8008, 0.1583], ["O", 0.2193, 0.4567, 0.4398], ["O", 0.6072, 0.9594, 0.067], ["Zr", 0.3395, 0.3029, 0.4849], ["O", 0.4672, 0.8832, 0.6816], ["O", 0.1778, 0.3028, 0.928], ["O", 0.8171, 0.6937, 0.5871], ["N", 0.9983, 0.0403, 0.4939], ["Zr", 0.1659, 0.6208, 0.5478], ["O", 0.857, 0.3988, 0.1329], ["O", 0.1543, 0.2447, 0.4557], ["Zr", 0.6865, 0.9026, 0.3592], ["O", 0.8703, 0.8433, 0.3674], ["O", 0.4244, 0.3541, 0.6401], ["Ti", 0.8102, 0.9951, 0.7578], ["O", 0.968, 0.9438, 0.7779], ["O", 0.9946, 0.2076, 0.1831], ["Zr", 0.6543, 0.7882, 0.6392], ["O", 0.6905, 0.3894, 0.3178], ["O", 0.8638, 0.4264, 0.638], ["N", 0.5236, 0.7364, 0.0015], ["Zr", 0.5851, 0.5563, 0.9381], ["O", 0.7494, 0.0877, 0.3532], ["Ti", 0.048, 0.9225, 0.3764], ["Zr", 0.8258, 0.1319, 0.5215], ["O", 0.1115, 0.4239, 0.2316], ["O", 0.1194, 0.7258, 0.6993], ["O", 0.1488, 0.9905, 0.9562], ["O", 0.6772, 0.7798, 0.2029], ["O", 0.9005, 0.2985, 0.4107], ["Ti", 0.1392, 0.1412, 0.842], ["O", 0.4597, 0.6567, 0.2489], ["O", 0.7798, 0.5919, 0.3695], ["O", 0.0716, 0.7618, 0.4529], ["Zr", 0.7672, 0.5533, 0.183], ["Ti", 0.059, 0.38, 0.3849], ["O", 0.3143, 0.6696, 0.4317], ["O", 0.3265, 0.5927, 0.6624], ["Zr", 0.8072, 0.2403, 0.2403], ["Ti", 0.0677, 0.6657, 0.0828], ["O", 0.4113, 0.2123, 0.3354], ["Zr", 0.2818, 0.5366, 0.265], ["Zr", 0.0254, 0.3432, 0.0439], ["O", 0.3425, 0.8966, 0.138], ["Ti", 0.6434, 0.1155, 0.0269], ["O", 0.8377, 0.1753, 0.7059], ["O", 0.5341, 0.1298, 0.7038], ["Zr", 0.7366, 0.4474, 0.5054], ["Zr", 0.3501, 0.0387, 0.28], ["O", 0.3345, 0.1326, 0.1051], ["N", 0.7464, 0.963, 0.5926], ["O", 0.4403, 0.4529, 0.377], ["O", 0.3165, 0.1467, 0.8538], ["Zr", 0.221, 0.5883, 0.8391], ["Ti", 0.9874, 0.3711, 0.7319], ["O", 0.5782, 0.5467, 0.5523], ["Zr", 0.732, 0.8179, 0.0068], ["N", 0.5806, 0.7808, 0.4617], ["Ti", 0.4445, 0.7971, 0.8436], ["O", 0.1122, 0.4863, 0.7056], ["Zr", 0.5193, 0.3527, 0.2348], ["Ti", 0.9735, 0.0472, 0.081], ["O", 0.006, 0.5346, 0.4572], ["Ti", 0.1117, 0.8509, 0.8121], ["Ti", 0.4832, 0.6442, 0.427], ["Ti", 0.9019, 0.6911, 0.4454], ["N", 0.392, 0.4864, 0.8774], ["O", 0.6258, 0.4368, 0.788], ["O", 0.5987, 0.4784, 0.1086], ["O", 0.7175, 0.8544, 0.8198], ["Ti", 0.15, 0.0936, 0.5602], ["O", 0.8066, 0.1179, 0.095], ["O", 0.9312, 0.6467, 0.1742], ["Zr", 0.659, 0.2504, 0.7565], ["O", 0.5424, 0.2471, 0.9412], ["N", 0.2825, 0.7687, 0.8716], ["O", 0.9313, 0.3883, 0.8842], ["O", 0.196, 1.0, 0.7132], ["Ti", 0.4663, 0.5025, 0.7015], ["O", 0.8853, 0.9118, 0.0312], ["O", 0.509, 0.9521, 0.2952], ["O", 0.1989, 0.6789, 0.1883], ["O", 0.3582, 0.4031, 0.1387], ["O", 0.0513, 0.9658, 0.2123], ["O", 0.0493, 0.7507, 0.938], ["O", 0.5528, 0.6675, 0.7673], ["Zr", 0.3646, 0.3122, 0.9626], ["O", 0.4415, 0.9673, 0.8926], ["O", 0.3321, 0.1291, 0.5703], ["O", 0.6801, 0.2775, 0.5581], ["O", 0.2166, 0.9869, 0.405], ["O", 0.6188, 0.2101, 0.1745]]}, "structure_after_r2scan": {"lattice_angstrom": [[10.831, -0.026, 0.116], [-0.026, 10.565, -0.032], [0.116, -0.032, 10.913]], "sites_fractional": [["O", 0.1161, 0.5209, 0.0075], ["Ti", 0.4057, 0.0583, 0.7172], ["Ti", 0.3099, 0.9897, 0.9939], ["O", 0.7106, 0.1252, 0.8708], ["O", 0.0919, 0.2228, 0.6959], ["O", 0.9938, 0.164, 0.9466], ["O", 0.7531, 0.6183, 0.9886], ["Ti", 0.4965, 0.7998, 0.15], ["O", 0.2202, 0.4606, 0.4361], ["O", 0.6206, 0.9517, 0.0708], ["Zr", 0.3422, 0.3049, 0.4742], ["O", 0.4816, 0.9, 0.6843], ["O", 0.1712, 0.3019, 0.9321], ["O", 0.817, 0.6949, 0.59], ["N", 0.0074, 0.0365, 0.4968], ["Zr", 0.1684, 0.621, 0.5525], ["O", 0.8494, 0.3925, 0.1273], ["O", 0.1577, 0.2436, 0.4568], ["Zr", 0.6876, 0.8909, 0.3383], ["O", 0.8745, 0.8392, 0.3691], ["O", 0.41, 0.3686, 0.6278], ["Ti", 0.8108, 0.0056, 0.7683], ["O", 0.968, 0.9506, 0.7834], ["O", 0.9958, 0.2029, 0.1782], ["Zr", 0.6569, 0.7952, 0.6382], ["O", 0.6849, 0.3861, 0.3085], ["O", 0.8316, 0.4208, 0.652], ["N", 0.5265, 0.7368, 0.9937], ["Zr", 0.5825, 0.5555, 0.9396], ["O", 0.7659, 0.0722, 0.3518], ["Ti", 0.0551, 0.9194, 0.3749], ["Zr", 0.8326, 0.1211, 0.5193], ["O", 0.1046, 0.424, 0.2378], ["O", 0.1211, 0.7373, 0.6964], ["O", 0.1401, 0.9922, 0.9575], ["O", 0.6813, 0.7598, 0.1961], ["O", 0.8988, 0.299, 0.408], ["Ti", 0.1348, 0.1479, 0.8425], ["O", 0.4523, 0.6623, 0.2468], ["O", 0.7939, 0.5843, 0.3674], ["O", 0.0757, 0.7558, 0.4506], ["Zr", 0.7606, 0.5503, 0.1831], ["Ti", 0.0594, 0.3796, 0.3901], ["O", 0.3264, 0.6698, 0.4457], ["O", 0.3171, 0.6024, 0.6752], ["Zr", 0.8079, 0.2332, 0.2416], ["Ti", 0.0672, 0.6687, 0.0861], ["O", 0.409, 0.2034, 0.3261], ["Zr", 0.2822, 0.5352, 0.2627], ["Zr", 0.0173, 0.3437, 0.0436], ["O", 0.3434, 0.8869, 0.1305], ["Ti", 0.6465, 0.1149, 0.0329], ["O", 0.8567, 0.1818, 0.6995], ["O", 0.5281, 0.1637, 0.7217], ["Zr", 0.7364, 0.4434, 0.4933], ["Zr", 0.3462, 0.0294, 0.2722], ["O", 0.3154, 0.1212, 0.106], ["N", 0.7505, 0.9707, 0.6106], ["O", 0.4401, 0.4486, 0.3586], ["O", 0.3141, 0.1472, 0.8573], ["Zr", 0.2058, 0.6014, 0.8412], ["Ti", 0.9744, 0.3718, 0.7273], ["O", 0.5787, 0.5377, 0.5404], ["Zr", 0.7412, 0.8093, 0.0043], ["N", 0.5929, 0.7796, 0.4595], ["Ti", 0.4519, 0.8089, 0.841], ["O", 0.1002, 0.4941, 0.712], ["Zr", 0.5177, 0.3372, 0.2142], ["Ti", 0.9819, 0.0431, 0.0785], ["O", 0.0036, 0.5271, 0.4761], ["Ti", 0.1129, 0.8625, 0.8094], ["Ti", 0.4887, 0.6409, 0.4215], ["Ti", 0.9049, 0.6902, 0.4517], ["N", 0.3818, 0.492, 0.8782], ["O", 0.6099, 0.4312, 0.7936], ["O", 0.5925, 0.4856, 0.111], ["O", 0.7216, 0.8592, 0.8263], ["Ti", 0.1558, 0.0932, 0.5619], ["O", 0.8102, 0.1152, 0.0894], ["O", 0.924, 0.6473, 0.1622], ["Zr", 0.6826, 0.2669, 0.7366], ["O", 0.524, 0.2543, 0.008], ["N", 0.2885, 0.7928, 0.868], ["O", 0.9275, 0.3864, 0.8791], ["O", 0.1966, 0.0048, 0.7154], ["Ti", 0.4539, 0.5076, 0.7095], ["O", 0.8955, 0.8994, 0.0395], ["O", 0.5085, 0.942, 0.2855], ["O", 0.1914, 0.6799, 0.1952], ["O", 0.347, 0.4024, 0.1379], ["O", 0.0595, 0.9627, 0.213], ["O", 0.0685, 0.7362, 0.9287], ["O", 0.5525, 0.6697, 0.7598], ["Zr", 0.3551, 0.3162, 0.966], ["O", 0.4536, 0.9781, 0.9004], ["O", 0.3377, 0.1306, 0.5703], ["O", 0.6833, 0.2634, 0.5464], ["O", 0.2207, 0.9815, 0.4067], ["O", 0.6269, 0.1862, 0.194]]}, "run_times": ["r²SCAN and HSE06 on the channel's crystal in our DFT code (8 atoms): 8 s on 16 vCPUs (Intel Xeon).", "melt, quench and vibrations of the glass with PET-MAD, 6 runs (99 atoms): 1,446 to 2,014 s each on 4 vCPUs (AMD EPYC).", "r²SCAN relaxation of the glass in our DFT code, 6 runs (99 atoms): 172 to 672 s each on 16 vCPUs (AMD EPYC).", "levels of the glass in our DFT code, once with HSE06 and twice with dielectric-dependent PBE0, 6 runs (99 atoms): 223 to 360 s each on 16 vCPUs (AMD EPYC, Intel Xeon).", "melt and quench of the insulator on the channel with PET-MAD, 10 runs (278 atoms): 1,147 to 1,935 s each on 16 vCPUs (AMD EPYC, Intel Xeon).", "r²SCAN relaxation of the stack in our DFT code, 10 runs (374 atoms): 203 to 492 s each on 16 vCPUs (AMD EPYC)."]}